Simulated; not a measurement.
{"series": "Wet etching of SiH(OSiH₃)₂–OSiH₃, with 3 further water molecules", "what_changes": "the etchant", "about": "These values are gathered from the members' own records, and the series may have further members that aren't given here. A pair of members is compared in the methods that have both. The methods disagree on it if two put it in opposite orders, each by more than any stated margin, and it's otherwise too close to tell if one is within that margin. Signs are counted likewise. A percentage is null where the mean size is within the margin. Agreement between methods doesn't show that they're right.", "quantities": [{"quantity": "the free-energy barrier at 25 °C, in kJ/mol, as the largest rise from the separate reactants, their complex or an intermediate", "methods_and_checks": ["Each cluster is a free molecule, whose name gives the bond that breaks after a dash, or as atoms 1 and 2 of its SMILES, and one step's rate isn't a film's etch rate. The functionals' values are def2-TZVPD single points by PySCF 2.15.1, in SMD water unless another continuum is named, on B3LYP-D4's structures, which a learned potential proposed, and with B3LYP-D4's vibrations. Any CCSD(T) is Psi4 1.11's DLPNO, with MP2's correction to the basis limit and ωB97M-V's solvation. The separate reactants are the cluster alone, and the etchant with its waters, each at 1 mol/L but for water, which is pure. Every method's barrier is along the path whose top is the lowest found by ωB97M-V, though it may start from a minimum beside that path, and every method's highest free energy is on that same path, which needn't be the lowest by the other methods. These calculations missed their check against measurements. ωB97M-V's barriers are 13 kJ/mol (17%) off on average for molecules in water, and order 49 of 53 clearly different pairs rightly, but its differences are about as far off as the measured ones are large. Against films' etch rates it's 27 kJ/mol (30%) off for Si, Ge and their compounds, and 44 (54%) too low for metals' oxides. It orders only 24 of 35 clear pairs of films rightly, and wrongly makes nitride faster than silica in dilute HF, and Ge slower than Si in H₂O₂.", {"for": ["OH⁻", "H₃O⁺ (hydrolysis)", "water, helped by H₃PO₄"], "about": "Water's own path also runs in such a bath, so a barrier above water's doesn't mean that this etchant slows the step."}, {"for": ["H₃O⁺ (hydrolysis)"], "about": "H₃O⁺ has to stay beside the bond, and one of its own few waters attacks, so its barrier is probably higher than in a bath. "}, {"for": ["HF with H₃O⁺"], "about": "The etchant's parts start together, and the cost of bringing them together from a dilute bath is left out."}], "members": [{"member": "water", "note": "Associative.", "ωB97M-V": 86.0, "PBE0-D3(BJ)": 80.3, "r²SCAN-D4": 72.0, "LC-ωPBE-D3(BJ)": 85.5, "ωB97M-V in C-PCM": 93.9}, {"member": "OH⁻", "note": "Associative.", "ωB97M-V": 38.7, "PBE0-D3(BJ)": 44.3, "r²SCAN-D4": 36.7, "LC-ωPBE-D3(BJ)": 46.0, "ωB97M-V in C-PCM": 39.7}, {"member": "H₃O⁺ (hydrolysis)", "note": "Associative.", "PBE0-D3(BJ)": 89.0, "r²SCAN-D4": 86.0, "LC-ωPBE-D3(BJ)": 89.2, "ωB97M-V in C-PCM": 91.4}, {"member": "HF", "note": "Associative.", "ωB97M-V": 59.9, "PBE0-D3(BJ)": 63.5, "r²SCAN-D4": 53.8, "LC-ωPBE-D3(BJ)": 61.9, "ωB97M-V in C-PCM": 70.8}, {"member": "F⁻", "note": "Associative.", "ωB97M-V": 67.3, "PBE0-D3(BJ)": 71.3, "r²SCAN-D4": 61.3, "LC-ωPBE-D3(BJ)": 77.4, "ωB97M-V in C-PCM": 66.5}, {"member": "HF₂⁻", "note": "Associative.", "ωB97M-V": 61.3, "PBE0-D3(BJ)": 63.3, "r²SCAN-D4": 51.6, "LC-ωPBE-D3(BJ)": 65.2, "ωB97M-V in C-PCM": 64.5}, {"member": "HF with H₃O⁺", "note": "Associative. Its zero leaves out the coming together of HF and H₃O⁺ from a dilute bath, whose free energy is +21 kJ/mol by ωB97M-V at 1 mol/L, from three waters round each.", "ωB97M-V": 75.0, "PBE0-D3(BJ)": 80.3, "r²SCAN-D4": 74.7, "LC-ωPBE-D3(BJ)": 78.2, "ωB97M-V in C-PCM": 85.6}, {"member": "water, helped by H₃PO₄", "note": "Associative.", "ωB97M-V": 81.1, "PBE0-D3(BJ)": 74.4, "r²SCAN-D4": 69.3, "LC-ωPBE-D3(BJ)": 74.3, "ωB97M-V in C-PCM": 80.2}]}, {"quantity": "the path's highest free energy above the separate reactants at 25 °C, in kJ/mol", "methods_and_checks": ["Each cluster is a free molecule, whose name gives the bond that breaks after a dash, or as atoms 1 and 2 of its SMILES, and one step's rate isn't a film's etch rate. The functionals' values are def2-TZVPD single points by PySCF 2.15.1, in SMD water unless another continuum is named, on B3LYP-D4's structures, which a learned potential proposed, and with B3LYP-D4's vibrations. Any CCSD(T) is Psi4 1.11's DLPNO, with MP2's correction to the basis limit and ωB97M-V's solvation. The separate reactants are the cluster alone, and the etchant with its waters, each at 1 mol/L but for water, which is pure. Every method's barrier is along the path whose top is the lowest found by ωB97M-V, though it may start from a minimum beside that path, and every method's highest free energy is on that same path, which needn't be the lowest by the other methods. These calculations missed their check against measurements. ωB97M-V's barriers are 13 kJ/mol (17%) off on average for molecules in water, and order 49 of 53 clearly different pairs rightly, but its differences are about as far off as the measured ones are large. Against films' etch rates it's 27 kJ/mol (30%) off for Si, Ge and their compounds, and 44 (54%) too low for metals' oxides. It orders only 24 of 35 clear pairs of films rightly, and wrongly makes nitride faster than silica in dilute HF, and Ge slower than Si in H₂O₂.", {"for": ["OH⁻", "H₃O⁺ (hydrolysis)", "water, helped by H₃PO₄"], "about": "Water's own path also runs in such a bath, so a barrier above water's doesn't mean that this etchant slows the step."}, {"for": ["H₃O⁺ (hydrolysis)"], "about": "H₃O⁺ has to stay beside the bond, and one of its own few waters attacks, so its barrier is probably higher than in a bath. "}, {"for": ["HF with H₃O⁺"], "about": "The etchant's parts start together, and the cost of bringing them together from a dilute bath is left out."}], "members": [{"member": "water", "ωB97M-V": 86.0, "PBE0-D3(BJ)": 80.3, "r²SCAN-D4": 72.0, "LC-ωPBE-D3(BJ)": 85.5, "ωB97M-V in C-PCM": 93.9}, {"member": "OH⁻", "ωB97M-V": 38.7, "PBE0-D3(BJ)": 44.3, "r²SCAN-D4": 36.7, "LC-ωPBE-D3(BJ)": 46.0, "ωB97M-V in C-PCM": 39.7}, {"member": "H₃O⁺ (hydrolysis)", "PBE0-D3(BJ)": 89.0, "r²SCAN-D4": 86.0, "LC-ωPBE-D3(BJ)": 89.2, "ωB97M-V in C-PCM": 91.4}, {"member": "HF", "ωB97M-V": 59.9, "PBE0-D3(BJ)": 63.5, "r²SCAN-D4": 53.8, "LC-ωPBE-D3(BJ)": 61.9, "ωB97M-V in C-PCM": 70.8}, {"member": "F⁻", "ωB97M-V": 67.3, "PBE0-D3(BJ)": 71.3, "r²SCAN-D4": 61.3, "LC-ωPBE-D3(BJ)": 77.4, "ωB97M-V in C-PCM": 66.5}, {"member": "HF₂⁻", "ωB97M-V": 61.3, "PBE0-D3(BJ)": 63.3, "r²SCAN-D4": 51.6, "LC-ωPBE-D3(BJ)": 65.2, "ωB97M-V in C-PCM": 64.5}, {"member": "HF with H₃O⁺", "ωB97M-V": 75.0, "PBE0-D3(BJ)": 80.3, "r²SCAN-D4": 74.7, "LC-ωPBE-D3(BJ)": 78.2, "ωB97M-V in C-PCM": 85.6}, {"member": "water, helped by H₃PO₄", "ωB97M-V": 81.1, "PBE0-D3(BJ)": 74.4, "r²SCAN-D4": 69.3, "LC-ωPBE-D3(BJ)": 74.3, "ωB97M-V in C-PCM": 80.2}]}, {"quantity": "the free energy of the whole reaction with the neutral reagent, between separate molecules with no explicit water at 25 °C, in kJ/mol", "methods_and_checks": ["Each cluster is a free molecule, whose name gives the bond that breaks after a dash, or as atoms 1 and 2 of its SMILES, and one step's rate isn't a film's etch rate. The functionals' values are def2-TZVPD single points by PySCF 2.15.1, in SMD water unless another continuum is named, on B3LYP-D4's structures, which a learned potential proposed, and with B3LYP-D4's vibrations. Any CCSD(T) is Psi4 1.11's DLPNO, with MP2's correction to the basis limit and ωB97M-V's solvation. The separate reactants are the cluster alone, and the etchant with its waters, each at 1 mol/L but for water, which is pure.", "Against eight measured equilibria, ωB97M-V's net reactions are 28 kJ/mol (109%) too favourable for the four in which HF replaces a borate's OH, and 6 (47%) off on average for the rest.", {"for": ["HF"], "about": "Against the NBS tables (Wagman et al., J. Phys. Chem. Ref. Data 11, Suppl. 2, 1982), ωB97M-V in SMD hydrates a lone HF 14 kJ/mol (43%) too weakly, and a water 4 kJ/mol (16%) too strongly, which by itself makes the side with HF too high."}], "members": [{"member": "water", "ωB97M-V": 6.8, "PBE0-D3(BJ)": 8.2, "r²SCAN-D4": 5.9, "LC-ωPBE-D3(BJ)": 9.9, "CCSD(T)": 9.2, "ωB97M-V in C-PCM": 6.9}, {"member": "HF", "ωB97M-V": -27.5, "PBE0-D3(BJ)": -24.4, "r²SCAN-D4": -30.1, "LC-ωPBE-D3(BJ)": -22.9, "CCSD(T)": -25.9, "ωB97M-V in C-PCM": -24.7}, {"member": "H₃PO₄", "ωB97M-V": 12.5, "PBE0-D3(BJ)": 13.8, "r²SCAN-D4": 14.5, "LC-ωPBE-D3(BJ)": 11.6, "CCSD(T)": 14.3, "ωB97M-V in C-PCM": 16.7}], "agreement": {"margin": 4.0, "all methods": {"on_each_member's_sign": {"agree": 3, "disagree": 0}, "on_each_pair's_order": {"agree": 2, "disagree": 0, "too_close_to_tell": 1}}, "PBE0-D3(BJ) against ωB97M-V": {"on_each_member's_sign": {"agree": 3, "disagree": 0}, "on_each_pair's_order": {"agree": 3, "disagree": 0}, "mean_difference": 1.93, "mean_absolute_difference_as_percent_of_the_mean_size": 12.4, "mean_absolute_difference_in_changes_between_members_as_percent_of_their_mean_size": 4.5}, "r²SCAN-D4 against ωB97M-V": {"on_each_member's_sign": {"agree": 3, "disagree": 0}, "on_each_pair's_order": {"agree": 3, "disagree": 0}, "mean_difference": -0.5, "mean_absolute_difference_as_percent_of_the_mean_size": 11.8, "mean_absolute_difference_in_changes_between_members_as_percent_of_their_mean_size": 11.5}, "LC-ωPBE-D3(BJ) against ωB97M-V": {"on_each_member's_sign": {"agree": 3, "disagree": 0}, "on_each_pair's_order": {"agree": 2, "disagree": 0, "too_close_to_tell": 1}, "mean_difference": 2.27, "mean_absolute_difference_as_percent_of_the_mean_size": 18.4, "mean_absolute_difference_in_changes_between_members_as_percent_of_their_mean_size": 13.8}, "CCSD(T) against ωB97M-V": {"on_each_member's_sign": {"agree": 3, "disagree": 0}, "on_each_pair's_order": {"agree": 3, "disagree": 0}, "mean_difference": 1.93, "mean_absolute_difference_as_percent_of_the_mean_size": 12.4, "mean_absolute_difference_in_changes_between_members_as_percent_of_their_mean_size": 2.0}, "ωB97M-V in C-PCM against ωB97M-V": {"on_each_member's_sign": {"agree": 3, "disagree": 0}, "on_each_pair's_order": {"agree": 3, "disagree": 0}, "mean_difference": 2.37, "mean_absolute_difference_as_percent_of_the_mean_size": 15.2, "mean_absolute_difference_in_changes_between_members_as_percent_of_their_mean_size": 10.2}}}]}